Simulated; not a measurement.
{"formula": "Na2Cd2Se2S", "space_group": "C2/m", "property": "band gap", "method": {"name": "HSE06, without phonons or spin–orbit coupling, but for the values that name the coupling", "program": "dft", "known_error": "In our tests on 150 semiconductors to which it gave 1 to 4 eV, HSE06 missed the measured gap by 0.3 eV on average, and was up to about 1 eV too narrow in ionic ones."}, "notes": ["In our tests on 16 gaps under 4 eV, HSE06 with the coupling was 0.2 eV narrower than measured on average, and it can be 1 eV narrower in an ionic crystal."], "structure": {"cell": {"a": 13.707, "b": 4.171, "c": 7.098, "beta": 115.62}, "sites": [["Na", "4i", 0.4071, 0, 0.1375], ["Cd", "4i", 0.1813, 0, 0.3039], ["Se", "4i", 0.1947, 0, 0.6941], ["S", "2a", 0, 0, 0]], "relaxed_in": "r²SCAN+rVV10", "starting_structure": "a calculated one from the Alexandria database"}, "values": {"band_gap_eV": 2.2, "gap_type": "direct", "valence_top_at": "Γ", "conduction_bottom_at": "Γ", "least_direct_gap_eV": 2.2, "band_gap_with_spin_orbit_eV": 2.14}, "ground_state": {"method": "r²SCAN+rVV10", "program": "dft", "energy_above_hull_meV_per_atom": 51, "band_gap_eV": 1.69, "magnetic_order": "none"}, "notes_on_the_results": {"notes": ["The gap with spin–orbit coupling is HSE06's, less the 0.06 eV that the coupling takes from the gap in r²SCAN on this structure."]}, "run_times": {"this_property": ["HSE06 single point with band energies (7 atoms, 72 k-points, bands at 3 k-points): 19 s on 16 vCPUs (Intel Xeon).", "r²SCAN single point, 2 runs (7 atoms): 9 s (60 k-points) and 10 s (225 k-points) on 4 vCPUs.", "r²SCAN single point with band energies, 2 runs (7 atoms, 60 k-points): 5 s (bands at 5 k-points) and 9 s (bands at 106 k-points) on 4 vCPUs (AMD EPYC).", "r²SCAN+SOC single point with band energies (7 atoms, 60 k-points, with a search for the band edges over many further k-points): 14 s on 16 vCPUs (Intel Xeon).", "Together these used 11 vCPU-minutes.", "Of these, the runs added for a study of the band edges with spin–orbit coupling (methods run: r²SCAN, r²SCAN+SOC) used 5.9 vCPU-minutes.", "A calculation may also rest on runs that weren't added for it."]}}